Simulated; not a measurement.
{"formula": "Ag3S2", "space_group": "Fdd2", "property": "optical response and colour of a metal", "method": {"name": "r²SCAN", "program": "dft", "known_error": "In our tests on 21 metals, its reflectance near 633 nm missed the measured one by 4 percentage points in the median, but by 19 to 28 in copper, TiN and AuAl₂, and in an earlier test by 38 in VN."}, "notes": ["The spectrum is that of independent particles, without local fields or spin–orbit coupling. The free electrons' damping isn't calculated, but taken as 0.1 eV. The transitions between bands are smeared by 0.1 eV, and their lifetimes, which would smooth peaks and dips, are left out.", "A reflectance is a flat surface's at normal incidence, and the colour is that of its mirror reflection in daylight. They and ε are means over polarisations. The film is free-standing and has that mean ε, and the sunlight is AM1.5G. The sphere is far smaller than the wavelength, and a value for a range is a mean over photon energy. The dip is the lowest clear local minimum from 390 to 750 nm, and its place is only rough.", "r²SCAN puts the filled d bands of Ag too high, so any transitions from them begin too low, in a true metal by some tenths of an eV.", "The lowest plasmon is taken as the first energy at which ε₁ rises through zero with an ε₂ under 2, or under 5 if that zero is sharp. The strongest peak of energy loss can lie far higher. Over 8 eV ε₁ often grazes zero, so the plasmon can be many eV wide, and another zero could have counted. Its energy hasn't been tested against measurement."], "structure": {"cell": {"a": 12.924, "b": 16.618, "c": 3.769}, "sites": [["Ag", "8a", 0, 0, 0], ["Ag", "16b", 0.0458, 0.1554, 0.3782], ["S", "16b", 0.1213, 0.2744, 0.7597]], "relaxed_in": "r²SCAN", "starting_structure": "a calculated one from the Alexandria database"}, "values": {"unscreened_plasma_energy_of_free_electrons_eV": 2.85, "least_unscreened_plasma_energy_over_polarisations_eV": 1.08, "polarisation_of_plasmon_and_onset": "along c", "lowest_plasmon_eV": 12.17, "interband_onset_eV": null, "reflectance_percent": {"450 nm": 21, "550 nm": 23, "633 nm": 34, "650 nm": 34}, "permittivity_at_633_nm": {"ε1": 1.8, "ε2": 5.1}, "dip_in_reflectance": {"wavelength_nm": 500, "reflectance_percent": 17}, "interband_ε2": {"0.5 eV": 7.8, "0.75 eV": 14, "1 eV": 8.1, "1.25 eV": 4.9, "1.5 eV": 4.9, "2 eV": 4.4, "3 eV": 3.3, "5 eV": 6.6}, "colour_CIELAB": {"L*": 56, "a*": 12, "b*": 7, "C*": 14}, "sunlight_absorbed_by_an_opaque_piece_percent": 66, "daylight_through_a_10_nm_film_percent": 70, "width_of_hyperbolic_range_eV": 0.11, "absorption_of_a_small_sphere_in_water_um2_per_um3": {"400 to 700 nm": 14, "700 to 1350 nm": 11}, "mean_interband_ε2_from_800_to_2500_nm": 8.2}, "ground_state": {"method": "r²SCAN", "program": "dft", "energy_above_hull_meV_per_atom": 69, "magnetic_order": "none"}, "notes_on_the_results": {"notes": ["The free electrons' plasma energy is 2.85 eV (3.2 along a, 1.1 along b and 3.6 along c). The plasmon is given for light polarised along c, where the crystal conducts best. That polarisation's ε₁ first rises through zero at 1.51 eV, but with an ε₂ of 4.0 that is too damped to count as a plasmon. With such a loss a zero counts only if its width is under a fifth of its energy, and this one's width is 0.43 eV. The lowest zero that is sharp, or has little loss, is the plasmon at 12.17 eV.", "Up to 8 eV, the mean ε₂ of the transitions between bands has local peaks of 14 at 0.8 eV, 8.0 at 1.7 eV and 8.8 at 3.9 eV. For light polarised along c, the ε₂ of the transitions between bands is already over 1 at 0.3 eV, the lowest energy that is looked at, so no onset is given. A clear window, in which it stays under 1 just above the plasmon, is looked for only where the plasmon lies under 5 eV.", "At 633 nm, by axis, ε is −3.1 + 7.6i along a, 7.8 + 2.7i along b and 0.67 + 5.0i along c. Depending on the polarisation, it reflects 49% along a, 24% along b and 28% along c, a contrast of 25 points.", "Between 0.5 and 5 eV, a small sphere of it in water absorbs with its most prominent peak at 2.08 eV, where its cross-section for each volume is 22 μm² per μm³ and ε is −1.9 + 5.0i for the polarisation that absorbs most. By 5 eV that cross-section has risen further, to 43. The sphere's plasmon needs ε₁ near −3.5 and a small ε₂.", "From 1.23 eV to 1.34 eV the crystal is hyperbolic: ε₁ is negative for one polarisation and positive for another, and in both larger in size than ε₂. The loss matters least at 1.28 eV, where ε is 1.9 + 6.8i along a, 6.3 + 2.0i along b and −6.3 + 5.8i along c. Its lower end is set by the negative ε₁, and just beyond it ε is −7.6 + 7.7i along c. Its upper end is set by the negative ε₁, and just beyond it ε is −4.3 + 4.5i along c."]}, "run_times": {"this_property": ["r²SCAN single point with independent-particle optics (10 atoms, 320 k-points, 129 bands, k·p interpolation between the k-points): 75 s on 4 vCPUs (AMD EPYC)."]}}